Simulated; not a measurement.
{"formula": "HfNbO4", "space_group": "P2_1/c", "property": "quasiparticle band gap", "method": {"name": "G₀W₀ from HSE06, without phonons or spin–orbit coupling, but for the values that name the coupling", "program": "VASP 6.6.1", "known_error": "We have no test on such magnets, and in our tests on 15 magnetic insulators of 3d metals, G₀W₀ from HSE06 was within 0.45 eV of the measured gap, mostly an optical one, in five of divalent manganese, and 0.8 to 1.8 eV too wide in the others, but in one more, which r²SCAN leaves nearly without a gap, it was 1.1 eV too narrow."}, "notes": ["Whether the gap is direct is judged in the zone of the magnetic cell, which is twice as large as the crystal's primitive cell and folds its bands.", "VASP gives the quasiparticle levels, in the ground state's magnetic order, and our own scripts extrapolate them in k-points and basis and interpolate them between k-points.", "The remaining notes are on the crystal's structure and ground state.", "Without a U, r²SCAN can turn an insulating oxide or halide with moments into a metal.", "r²SCAN can give a metal moments that are too large, or that the real one lacks, and can choose the wrong order."], "caution": "Some of these results are doubtful; see the notes after them.", "values": {"band_gap_eV": 1.87, "gap_type": "indirect", "least_direct_gap_eV": 2.06, "numerical_error_eV": 0.17, "band_gap_with_spin_orbit_eV": 1.84, "band_gap_in_HSE06_eV": 1.25, "quasiparticle_weight_at_valence_top": 0.79, "quasiparticle_weight_at_conduction_bottom": 0.8}, "structure": {"cell": {"a": 5.768, "b": 4.784, "c": 5.791, "beta": 112.54}, "sites": [["Hf", "2a", 0, 0, 0], ["Nb", "2d", 0.5, 0, 0.5], ["O", "4e", 0.1505, 0.1946, 0.346], ["O", "4e", 0.3512, 0.7058, 0.6484]], "relaxed_in": "r²SCAN", "starting_structure": "a calculated one from the Alexandria database"}, "ground_state": {"method": "r²SCAN", "program": "our DFT code", "energy_above_hull_meV_per_atom": 88, "band_gap_eV": 0.0, "band_gap_with_spin_orbit_eV": 0.0, "magnetic_order": "antiferromagnetic"}, "notes_on_the_results": {"notes": ["By their charge within the atoms' spheres, the states at the top are 60% Nb d and 15% O p, and those at the bottom 64% Nb d. In these runs HSE06's own gap is 1.25 eV. The electrons' permittivity ε∞, in the RPA on HSE06's orbitals, is 4.3 on the finest mesh. The quasiparticles' weights Z are 0.79 at the top and 0.80 at the bottom.", "Convergence: meshes of 8 and 12 k-points, with the screening and the empty bands cut off at 100 eV, put the two edge states 1.66 eV apart. Extrapolating the mesh changes that by +0.01 eV, and extrapolating the basis by +0.20 eV. These steps are numerical, and only their sum is G₀W₀'s gap. The basis's effect was found by G₀W₀ from r²SCAN+U on a coarse mesh, in the chemical cell with parallel spins, with cutoffs of up to 370 eV, and carried to these states by a fit on their orbitals. The gap's numerical error is about ±0.17 eV, mostly from the basis.", "With spin–orbit coupling and the spins along c, the gap is 1.84 eV. The shifts are those of like states in self-consistent r²SCAN+U, at the edges' k-points and others near them in energy. That run has a U of 4 eV, starts from the collinear filling of the d orbitals, and tries no other.", "HSE06 can hold up moments and open a false gap in a compound of a 4d or 5d metal that is really a metal, as many ruthenates and molybdates are."]}, "run_times": {"this_property": ["Our DFT code, r²SCAN single point with band energies (24 atoms, 324 k-points, bands at 4 k-points, spin-polarised): 29 s on 16 vCPUs (AMD EPYC).", "Our DFT code, HSE06 single point with band energies (24 atoms, 64 k-points, bands at 3 k-points, spin-polarised): 4.1 min on 16 vCPUs (AMD EPYC)."]}}